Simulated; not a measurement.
{"formula": "BaMn2P2", "space_group": "I4/mmm", "property": "relaxed structure and ground state", "method": {"name": "PBE+U (U = 3.9 eV on Mn)", "program": "dft", "in_general": "The crystal is relaxed with density functional theory in a plane-wave PAW code, using PBE+U, with spin. That is PBE, a GGA functional, with Dudarev's U of 2.4 eV on V, 2.8 eV on Cr, 3.9 eV on Mn, 3.5 eV on Fe, 3.32 eV on Co, 6.2 eV on Ni, 4.38 eV on Mo and 6.2 eV on W. DFT starts from a learned potential's guess (PET-MAD or PET-OMat) where that lies near the starting structure, and from the starting structure too where the guess goes far. A few collinear magnetic orders are tried wherever a moment survives, and the relaxation keeps the starting symmetry unless such an order, or an order of the orbitals, lowers it. All this is at 0 K, for perfectly ordered crystals, without zero-point energy, spin–orbit coupling or long-range dispersion forces. Each U acts on the metal's d orbitals, made orthogonal to its neighbours' orbitals. The values are those that Wang et al. use (2021, Sci. Rep. 11, 15496), but we refitted V's, Cr's and Fe's to measured enthalpies, since theirs act on other orbitals and are too strong on these. With a U the d electrons can settle in several states. So where a magnetic ion's electrons have a choice of orbitals, or a magnet has little or no gap, the DFT code searches for the lowest state within the cell. Where its orbitals have less symmetry than the crystal, the atoms are free to follow.", "caveats": ["The U was chosen for oxides and halides, and favours moments. In our tests of r²SCAN+U the alloy FeAl, which has no magnetic order, got 2.7 μB on Fe."]}, "notes": ["The U was chosen for oxides and halides, and favours moments. In our tests of r²SCAN+U the alloy FeAl, which has no magnetic order, got 2.7 μB on Fe."], "values": {"volume_Å3_per_atom": 23.03, "density_g_per_cm3": 4.46, "band_gap_eV": 0.74, "least_direct_gap_eV": 0.95, "magnetic_order": "antiferromagnetic", "net_spin_moment_μB_per_formula_unit": 0.0, "largest_atomic_spin_moment_μB": 4.2}, "structure": {"cell": {"a": 4.163, "c": 13.289}, "sites": [["Ba", "2a", 0, 0, 0], ["Mn", "4d", 0, 0.5, 0.25], ["P", "4e", 0, 0, 0.36]], "relaxed_in": "PBE+U (U = 3.9 eV on Mn)", "starting_structure": "a measured one from the Crystallography Open Database", "before_relaxation": {"space_group": "I4/mmm", "cell": {"a": 4.037, "c": 13.061}, "sites": [["Ba", "2a", 0, 0, 0], ["Mn", "4d", 0, 0.5, 0.25], ["P", "4e", 0, 0, 0.357]]}}, "measured": ["The calculation began from the structure of COD 7221162 (Zeitschrift fuer Naturforschung, Teil B. Anorganische Chemie, Organische Chemie (33,1978-41,1986) 35 141 1980)."], "notes_on_the_results": {"notes": ["Relaxed BaMn₂P₂: space group I4/mmm, 5 atoms in the primitive cell, 23.03 Å³ per atom, 4.46 g/cm³", "Neighbours: Ba has 8 P at 3.48 Å [BaP₈ cube]. Mn has 4 P at 2.54 Å and 4 Mn at 2.94 Å [MnP₄ tetrahedron]. P has 4 Mn at 2.54 Å and 4 Ba at 3.48 Å. The shortest Ba–Mn distance is 3.92 Å.", "Formation energy: not given, since in PBE+U it is measured from an energy of Mn fitted to oxides and halides, which may not hold here. In our tests in r²SCAN+U such fitted energies put FeS₂, MoS₂, VN, WC and NiAl 0.3 to 0.6 eV per atom above their measured enthalpies.", "Energy above competing phases: not given, for the same reason.", "Magnetism: antiferromagnetic, with no net moment. Spins are opposed in all of the Mn–Mn pairs at 2.94 Å and in none at 4.16 Å. The spins form alternating (101) layers, 2.0 Å apart. The moments within atomic spheres, whose radii are about 0.4 of each atom's shortest bond and so grow with it, are Mn ±4.20 μB.", "This is the lowest state found from seven collinear starts. On the structure relaxed from parallel spins, rougher runs with fewer k-points give the states these energies in meV per Mn, by the share of Mn–Mn pairs that are opposed: this order (all at 3.00 Å and all at 6.62 Å), −257; all at 3.00 Å and none at 6.62 Å, −248; half at 3.00 Å and all at 6.62 Å, −189; half at 3.00 Å and none at 6.62 Å, −183; parallel, 0. With each relaxed and with the full k-points, this state lies 280 meV per Mn below parallel spins. The list leaves out further states, from −165 up. In the list, the state at 0 is a metal.", "Occupations of the d shells' natural orbitals, out of 1 for each spin, with U = 3.9 eV on Mn: Mn, majority 0.99 × 2, 0.98 × 3 and minority 0.11, 0.10 × 2, 0.09, 0.06.", "Band gap (PBE+U): 0.74 eV, indirect, from a point near k = (0.03, 0.03, 0) to a point near k = (0, 0, 0.7). The least direct gap is 0.95 eV, at Γ. Here k is in the reciprocal axes of the conventional cell."], "on_the_method": {"caveats": ["Formation energy: not given, since in PBE+U it is measured from an energy of Mn fitted to oxides and halides, which may not hold here. In our tests in r²SCAN+U such fitted energies put FeS₂, MoS₂, VN, WC and NiAl 0.3 to 0.6 eV per atom above their measured enthalpies."]}}, "run_times": {"this_calculation": ["The learned potential PET-OMat, first guess at the structure, which DFT may not use (5 atoms): 7 s on 4 vCPUs (AMD EPYC).", "PBE+U single point, 11 runs (spin-polarised): from 5 s (5 atoms, 100 k-points) to 11 s (5 atoms, 800 k-points) on 4 vCPUs (AMD EPYC), summing to 84 s.", "PBE+U search for the lowest filling of the orbitals (5 atoms, 32 k-points, spin-polarised, light settings): 2 s on 4 vCPUs (AMD EPYC).", "PBE+U relaxation, 3 runs (5 atoms, spin-polarised): from 7 s (147 k-points, 5 steps) to 13 s (400 k-points, 8 steps) on 4 vCPUs (AMD EPYC), summing to 28 s.", "PBE+U single point with band energies, 3 runs (5 atoms, 400 k-points, spin-polarised): from 7 s (bands at 16 k-points) to 13 s (bands at 112 k-points) on 4 vCPUs (AMD EPYC), summing to 27 s.", "Together these used 9.9 vCPU-minutes."]}}